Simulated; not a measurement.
{"formula": "Sr3RhSn3", "space_group": "C2/m", "property": "plasma frequency and Fermi velocity", "method": {"name": "r²SCAN", "program": "The DFT code and BoltzTraP2 26.3.1", "known_error": "In our tests on 28 metals, its plasma frequencies missed the measured ones by 13% in the median and were mostly too high, most of all in the magnets Fe and FeSn, at 1.7 and 2.6 times the measured."}, "notes": ["BoltzTraP2 interpolated the bands from 1009 irreducible k-points. The sums over the Fermi surface are at 300 K, without spin–orbit coupling. The plasma frequency is Drude's, unscreened. All electrons are taken to have one mean free path λ, which isn't calculated. Correlations that make electrons heavier are left out."], "values": {"plasma_frequency_eV": 2.48, "rms_fermi_velocity_1e5_m_per_s": 3.61, "resistivity_times_mean_free_path_1e-16_ohm_m2": 33.3, "lowest_plasma_frequency_eV": 1.29, "highest_plasma_frequency_eV": 3.67, "resistivity_times_mean_free_path_along_best_axis_1e-16_ohm_m2": 15.3, "resistivity_times_mean_free_path_along_worst_axis_1e-16_ohm_m2": 99.6}, "structure": {"cell": {"a": 11.888, "b": 4.812, "c": 15.792, "beta": 109.68}, "sites": [["Sr", "4i", 0.0186, 0, 0.3862], ["Sr", "4i", 0.0993, 0, 0.9188], ["Sr", "4i", 0.2428, 0, 0.235], ["Rh", "4i", 0.2586, 0, 0.6049], ["Sn", "4i", 0.3291, 0, 0.4582], ["Sn", "4i", 0.3887, 0, 0.9221], ["Sn", "4i", 0.4559, 0, 0.7565]], "relaxed_in": "r²SCAN", "starting_structure": "a calculated one from the Alexandria database"}, "ground_state": {"method": "r²SCAN", "program": "dft", "energy_above_hull_meV_per_atom": 29, "magnetic_order": "none"}, "notes_on_the_results": {"notes": ["The plasma frequency is 3.67 eV along b, 1.83 at 9° from the normal to the ab plane and 1.29 at 9° from a, with a root mean square of 2.48. On their own k-mesh, these sums have 0.55 states per eV and atom at the Fermi level.", "The resistivity times λ is 15.3 × 10⁻¹⁶ Ω m² along b, 66.8 at 18° from the normal to the ab plane and 99.6 at 18° from a, with a harmonic mean of 33.3."]}, "run_times": {"this_property": ["r²SCAN single point with band energies, 7 runs (14 atoms, 120 k-points): from 20 s (bands at 61 k-points) to 74 s (bands at 1,009 k-points) on 16 vCPUs (AMD EPYC), summing to 5.6 min.", "BoltzTraP2, band interpolation and Boltzmann transport, 4 runs (14 atoms, 7 bands): from 3 s (61 irreducible k-points) to 6 s (1,009 irreducible k-points) on 4 vCPUs (AMD EPYC), summing to 16 s.", "Together these used 90 vCPU-minutes."]}}